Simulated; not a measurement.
{"material": "amorphous Ta₀.₉Pr₀.₁O₂.₄ on Si", "family": "amorphous insulators on silicon, germanium and other cubic channels", "design": {"channel": "Si", "host": "Ta", "guest": "Pr", "share": 0.1, "nitrogen": 0}, "what": "one periodic stack of amorphous Ta₀.₉Pr₀.₁O₂.₄ and Si(001), with two interfaces", "formula": "Pr3Ta27O88Si88", "method": "A stack is periodic, with two abrupt interfaces on Si(001), and has no native oxide, interlayer, hydrogen or fixed charge. The insulator has just enough extra anions to take the electrons of the faces' cut bonds. The insulator was melted and quenched between the faces by the learned potential PET-MAD, with every mass set to 25 u, under restraints that keep the channel whole, its back bonds free of anions, the anions apart and the film unpolarised. Then r²SCAN relaxed it for up to about eight steps at one k-point, with the channel's inner planes held, and lined up the two sides by the potentials at their atoms. The insulator's edges are medians over 6 cells of the glass alone, which PET-MAD quenched and r²SCAN relaxed. They are from PBE0 with 1/ε∞ of exact exchange, in one snapshot of PET-MAD's zero-point and 300 K vibrations. The channel's edges are HSE06's at r²SCAN's lattice, with the valence edge raised as spin–orbit coupling raises r²SCAN's. The code is our DFT code, but for the channel's lattice and spin–orbit shift and the glass's ε∞, which are VASP's.", "check_against_measurements": {"summary": "This method failed its check, against internal photoemission from one group on 12 channels and photoemission from seven groups on silicon. Between channels, a change in the insulator's conduction edge over the channel's valence edge was 0.68 eV off (root mean square), where 0.5 was allowed and predicting no change gives 0.70. A change of insulator was 0.69 eV off for electrons, against 0.64, and 0.87 for holes, against 0.92. Without silica, both were about twice as far off as predicting no change. Against internal photoemission, the conduction edges of insulators other than silica lay 0.5 eV too low on silicon, on average, and 0.5 eV too high on germanium. Barriers for holes were 0.7 eV too high on average, and Al₂O₃'s and HfO₂'s on silicon 0.9 to 2.3 eV too high. Nine of the alloy channels weren't compared, SiGe among them. The channel's gap, which the barrier for electrons subtracts, is unchecked, as are the density, the permittivity and the bonds.", "properties": {}}, "known_limit": "Where our DFT code holds a lanthanide's 4f shell in the core, it uses pslibrary's PAW files with an added f projector. That projector was set by agreement with VASP, so a repeat in VASP isn't wholly independent.", "caveats": ["The potential feels no long-range field, and it sets where the ions near the interface end up, and so the interface's dipole. Melting eight pairs again in r²SCAN moved their mean barriers by up to 0.7 eV, and the standard errors leave that out.", "A stack has a gap if r²SCAN gives it over 0.3 eV at its one k-point. The others are averaged in, and the mean is unsound if they are the majority.", "The learned potential treated Pr as La. DFT has Pr with its 4f shell in the core, so the edges leave out any 4f levels.", "By our own rule, a cell is partly crystallised if its cations' strongest Bragg peak is over half a perfect crystal's. Glassy ones have 0.15 to 0.4 of it, and some lie between.", "The hybrid's gaps of these glasses can miss those of real films by about 2 eV either way. Silica's is 9.9 eV against a measured 8.9 (Afanas'ev and Stesmans, 2000)."], "against_photoemission": "This very pair wasn't compared. In the check's Ta₂O₅ on Si, the barrier for holes is 0.53 eV above one group's measured value. This design may miss by another amount.", "this_stack": {"electron_barrier_ev": 0.881, "hole_barrier_ev": 3.583, "r2scan_gap_at_one_k_point_ev": 1.135}, "mean_of_all_stacks": {"electron_barrier_ev": 0.702, "hole_barrier_ev": 3.762, "percent_with_a_gap": 80.0}, "partly_crystallised": false, "strongest_bragg_peak_of_the_cations": 0.23, "mean_atom_of_the_channel_faces": {"bonds_to_insulator_anions": 2.0, "bonds_to_insulator_cations": 0.0, "bonds_along_the_face": 0.0, "share_with_under_four_bonds": 0.0}, "largest_force_left_ev_angstrom": 0.378, "quench_ps": 13.8, "structure_from_learned_potential": {"lattice_angstrom": [[10.88, 0.0, 0.0], [0.0, 10.88, 0.0], [0.0, 0.0, 31.414]], "sites_fractional": [["Si", 0.9715, 0.9636, 0.4303], ["Si", 0.2529, 0.258, 0.4422], ["Si", 0.0225, 0.5286, 0.4355], ["Si", 0.2312, 0.7331, 0.4404], ["Si", 0.5217, 0.0289, 0.4286], ["Si", 0.7311, 0.2232, 0.4364], ["Si", 0.4581, 0.4678, 0.4363], ["Si", 0.7666, 0.7668, 0.4272], ["Si", 0.1239, 0.3737, 0.3944], ["Si", 0.3683, 0.1336, 0.3913], ["Si", 0.1264, 0.8668, 0.391], ["Si", 0.3666, 0.6219, 0.3932], ["Si", 0.6201, 0.3723, 0.395], ["Si", 0.8724, 0.1207, 0.3908], ["Si", 0.6235, 0.8787, 0.3872], ["Si", 0.8803, 0.6243, 0.3884], ["Si", 0.9995, 0.2505, 0.3488], ["Si", 0.2493, 0.9996, 0.3483], ["Si", 0.0026, 0.7492, 0.3453], ["Si", 0.2461, 0.4974, 0.3478], ["Si", 0.4987, 0.252, 0.3474], ["Si", 0.7503, 0.0011, 0.345], ["Si", 0.4954, 0.746, 0.348], ["Si", 0.747, 0.4966, 0.3488], ["Si", 0.125, 0.125, 0.303], ["Si", 0.375, 0.375, 0.303], ["Si", 0.125, 0.625, 0.303], ["Si", 0.375, 0.875, 0.303], ["Si", 0.625, 0.125, 0.303], ["Si", 0.875, 0.375, 0.303], ["Si", 0.625, 0.625, 0.303], ["Si", 0.875, 0.875, 0.303], ["Si", 0.0, 0.0, 0.2597], ["Si", 0.25, 0.25, 0.2597], ["Si", 0.0, 0.5, 0.2597], ["Si", 0.25, 0.75, 0.2597], ["Si", 0.5, 0.0, 0.2597], ["Si", 0.75, 0.25, 0.2597], ["Si", 0.5, 0.5, 0.2597], ["Si", 0.75, 0.75, 0.2597], ["Si", 0.125, 0.375, 0.2165], ["Si", 0.375, 0.125, 0.2165], ["Si", 0.125, 0.875, 0.2165], ["Si", 0.375, 0.625, 0.2165], ["Si", 0.625, 0.375, 0.2165], ["Si", 0.875, 0.125, 0.2165], ["Si", 0.625, 0.875, 0.2165], ["Si", 0.875, 0.625, 0.2165], ["Si", 0.0, 0.25, 0.1732], ["Si", 0.25, 0.0, 0.1732], ["Si", 0.0, 0.75, 0.1732], ["Si", 0.25, 0.5, 0.1732], ["Si", 0.5, 0.25, 0.1732], ["Si", 0.75, 0.0, 0.1732], ["Si", 0.5, 0.75, 0.1732], ["Si", 0.75, 0.5, 0.1732], ["Si", 0.125, 0.125, 0.1299], ["Si", 0.375, 0.375, 0.1299], ["Si", 0.125, 0.625, 0.1299], ["Si", 0.375, 0.875, 0.1299], ["Si", 0.625, 0.125, 0.1299], ["Si", 0.875, 0.375, 0.1299], ["Si", 0.625, 0.625, 0.1299], ["Si", 0.875, 0.875, 0.1299], ["Si", 0.0072, 0.9973, 0.0876], ["Si", 0.2546, 0.25, 0.0827], ["Si", 0.0028, 0.5051, 0.0859], ["Si", 0.2451, 0.7487, 0.0851], ["Si", 0.4983, 0.9986, 0.0867], ["Si", 0.7486, 0.2525, 0.0889], ["Si", 0.5019, 0.4948, 0.0847], ["Si", 0.7497, 0.747, 0.0879], ["Si", 0.1308, 0.3872, 0.0413], ["Si", 0.3832, 0.1182, 0.0383], ["Si", 0.1239, 0.8778, 0.0395], ["Si", 0.371, 0.6194, 0.0434], ["Si", 0.631, 0.3678, 0.0409], ["Si", 0.8787, 0.1274, 0.0501], ["Si", 0.6197, 0.8645, 0.0459], ["Si", 0.8774, 0.6344, 0.0427], ["Si", 0.984, 0.2667, 0.0069], ["Si", 0.2821, 0.9651, 0.9956], ["Si", 0.9561, 0.7981, 0.9982], ["Si", 0.2536, 0.5142, 0.9906], ["Si", 0.5504, 0.2032, 0.9981], ["Si", 0.7503, 0.9998, 0.0121], ["Si", 0.4841, 0.7504, 0.0009], ["Si", 0.7826, 0.4787, 0.0027], ["O", 0.8148, 0.3353, 0.5821], ["O", 0.6274, 0.1199, 0.4501], ["O", 0.9143, 0.8589, 0.6045], ["Ta", 0.9469, 0.818, 0.6679], ["O", 0.7888, 0.897, 0.8276], ["Ta", 0.2728, 0.9239, 0.7738], ["O", 0.4386, 0.8574, 0.6607], ["O", 0.9914, 0.7571, 0.9502], ["Ta", 0.4164, 0.3396, 0.9104], ["O", 0.1036, 0.9697, 0.7777], ["O", 0.6567, 0.0974, 0.9877], ["O", 0.7458, 0.5388, 0.9572], ["Ta", 0.6443, 0.6085, 0.9153], ["O", 0.0437, 0.2101, 0.965], ["Ta", 0.4188, 0.8844, 0.5194], ["O", 0.3605, 0.363, 0.4531], ["Ta", 0.2178, 0.3955, 0.8196], ["O", 0.2646, 0.2131, 0.9109], ["Ta", 0.9167, 0.7031, 0.5731], ["O", 0.8817, 0.3582, 0.8779], ["Ta", 0.1511, 0.8663, 0.5833], ["O", 0.3115, 0.842, 0.5695], ["O", 0.97, 0.6153, 0.798], ["O", 0.5681, 0.029, 0.8125], ["O", 0.1243, 0.6297, 0.4521], ["O", 0.8481, 0.9066, 0.9854], ["O", 0.295, 0.0405, 0.8468], ["Ta", 0.3431, 0.681, 0.8187], ["O", 0.7975, 0.2704, 0.4808], ["O", 0.7833, 0.8267, 0.6813], ["O", 0.8094, 0.0067, 0.752], ["O", 0.4992, 0.6025, 0.821], ["O", 0.3626, 0.0648, 0.7637], ["O", 0.9921, 0.7119, 0.7146], ["Ta", 0.6124, 0.8858, 0.6709], ["Ta", 0.6227, 0.6154, 0.5127], ["Ta", 0.1255, 0.7091, 0.9081], ["O", 0.1259, 0.8179, 0.6387], ["O", 0.4494, 0.9627, 0.4668], ["O", 0.276, 0.6867, 0.8742], ["Ta", 0.8471, 0.4606, 0.6199], ["O", 0.7789, 0.591, 0.8734], ["O", 0.5336, 0.2628, 0.7767], ["O", 0.0557, 0.3988, 0.8332], ["O", 0.0343, 0.2004, 0.7243], ["O", 0.2317, 0.9968, 0.9487], ["Ta", 0.1915, 0.0621, 0.8926], ["Ta", 0.5638, 0.6171, 0.6265], ["O", 0.5894, 0.9379, 0.7276], ["Ta", 0.8728, 0.3811, 0.5202], ["O", 0.133, 0.0322, 0.566], ["Ta", 0.8684, 0.1966, 0.8535], ["O", 0.1854, 0.6117, 0.9576], ["O", 0.5236, 0.4783, 0.9027], ["Ta", 0.9469, 0.3458, 0.725], ["Ta", 0.4425, 0.1531, 0.8098], ["O", 0.4989, 0.0053, 0.5493], ["O", 0.0492, 0.1537, 0.8783], ["Ta", 0.1058, 0.6315, 0.7493], ["O", 0.8814, 0.3859, 0.7812], ["O", 0.2896, 0.7897, 0.4835], ["Ta", 0.3805, 0.7212, 0.6933], ["O", 0.0381, 0.0121, 0.473], ["O", 0.3143, 0.4137, 0.9587], ["O", 0.3919, 0.8437, 0.811], ["O", 0.3849, 0.8571, 0.9868], ["Ta", 0.976, 0.0522, 0.751], ["O", 0.0675, 0.7547, 0.5473], ["O", 0.8647, 0.8668, 0.4474], ["O", 0.8092, 0.086, 0.8914], ["O", 0.5337, 0.6625, 0.9636], ["O", 0.7787, 0.278, 0.7241], ["O", 0.4192, 0.6721, 0.7531], ["O", 0.9557, 0.4764, 0.4786], ["O", 0.5029, 0.5357, 0.4804], ["O", 0.4636, 0.2428, 0.8629], ["Pr", 0.7018, 0.9562, 0.5663], ["O", 0.727, 0.2429, 0.8218], ["O", 0.6991, 0.6897, 0.4645], ["O", 0.9024, 0.6394, 0.6318], ["O", 0.2566, 0.5369, 0.7893], ["O", 0.7749, 0.7271, 0.5441], ["O", 0.7124, 0.5045, 0.8027], ["O", 0.5089, 0.2538, 0.9518], ["O", 0.6035, 0.4635, 0.7355], ["O", 0.8871, 0.3757, 0.99], ["O", 0.5498, 0.576, 0.5699], ["O", 0.6563, 0.0099, 0.6348], ["O", 0.6895, 0.4974, 0.6402], ["O", 0.2876, 0.8603, 0.721], ["Ta", 0.6827, 0.9274, 0.7825], ["Ta", 0.5841, 0.6128, 0.7651], ["O", 0.6804, 0.7507, 0.7728], ["O", 0.3966, 0.6126, 0.6438], ["O", 0.1042, 0.8763, 0.8889], ["O", 0.1873, 0.1972, 0.4828], ["O", 0.9323, 0.3954, 0.6665], ["Ta", 0.0423, 0.1141, 0.5218], ["Pr", 0.0839, 0.3568, 0.9159], ["Pr", 0.8429, 0.8762, 0.8952], ["O", 0.8904, 0.0628, 0.539], ["O", 0.9917, 0.9618, 0.6963], ["O", 0.1895, 0.7475, 0.7882], ["O", 0.9464, 0.1383, 0.8026], ["O", 0.0728, 0.458, 0.7395], ["O", 0.0116, 0.282, 0.5345], ["Ta", 0.8859, 0.5093, 0.8332], ["O", 0.6631, 0.7756, 0.9084], ["O", 0.0259, 0.5981, 0.882], ["O", 0.7274, 0.483, 0.5203], ["O", 0.2803, 0.4243, 0.8733], ["Ta", 0.6922, 0.3441, 0.7717], ["O", 0.9326, 0.5235, 0.566], ["O", 0.5487, 0.7798, 0.5254], ["O", 0.2822, 0.2516, 0.8009], ["O", 0.5654, 0.6845, 0.6954], ["O", 0.2253, 0.6349, 0.7067], ["O", 0.6333, 0.7693, 0.6172]]}, "structure_after_r2scan": {"lattice_angstrom": [[10.88, 0.0, 0.0], [0.0, 10.88, 0.0], [0.0, 0.0, 31.414]], "sites_fractional": [["Si", 0.9745, 0.9687, 0.4286], ["Si", 0.257, 0.2619, 0.4382], ["Si", 0.0215, 0.534, 0.433], ["Si", 0.2305, 0.7359, 0.4373], ["Si", 0.5179, 0.0376, 0.4294], ["Si", 0.7319, 0.2296, 0.4342], ["Si", 0.4654, 0.4654, 0.4333], ["Si", 0.7748, 0.7662, 0.4264], ["Si", 0.1222, 0.3764, 0.3938], ["Si", 0.3693, 0.1354, 0.389], ["Si", 0.128, 0.871, 0.3896], ["Si", 0.3697, 0.623, 0.3932], ["Si", 0.6229, 0.3738, 0.3919], ["Si", 0.8727, 0.1235, 0.3903], ["Si", 0.62, 0.8779, 0.3913], ["Si", 0.8824, 0.6271, 0.3855], ["Si", 1.0, 0.2514, 0.3481], ["Si", 0.2507, 0.0007, 0.3469], ["Si", 0.0053, 0.7526, 0.3439], ["Si", 0.2475, 0.4987, 0.3476], ["Si", 0.5003, 0.2523, 0.3456], ["Si", 0.7474, 0.999, 0.3463], ["Si", 0.4971, 0.7476, 0.3483], ["Si", 0.7488, 0.4985, 0.347], ["Si", 0.125, 0.125, 0.303], ["Si", 0.375, 0.375, 0.303], ["Si", 0.125, 0.625, 0.303], ["Si", 0.375, 0.875, 0.303], ["Si", 0.625, 0.125, 0.303], ["Si", 0.875, 0.375, 0.303], ["Si", 0.625, 0.625, 0.303], ["Si", 0.875, 0.875, 0.303], ["Si", 0.0, 0.0, 0.2597], ["Si", 0.25, 0.25, 0.2597], ["Si", 0.0, 0.5, 0.2597], ["Si", 0.25, 0.75, 0.2597], ["Si", 0.5, 0.0, 0.2597], ["Si", 0.75, 0.25, 0.2597], ["Si", 0.5, 0.5, 0.2597], ["Si", 0.75, 0.75, 0.2597], ["Si", 0.125, 0.375, 0.2165], ["Si", 0.375, 0.125, 0.2165], ["Si", 0.125, 0.875, 0.2165], ["Si", 0.375, 0.625, 0.2165], ["Si", 0.625, 0.375, 0.2165], ["Si", 0.875, 0.125, 0.2165], ["Si", 0.625, 0.875, 0.2165], ["Si", 0.875, 0.625, 0.2165], ["Si", 0.0, 0.25, 0.1732], ["Si", 0.25, 0.0, 0.1732], ["Si", 0.0, 0.75, 0.1732], ["Si", 0.25, 0.5, 0.1732], ["Si", 0.5, 0.25, 0.1732], ["Si", 0.75, 0.0, 0.1732], ["Si", 0.5, 0.75, 0.1732], ["Si", 0.75, 0.5, 0.1732], ["Si", 0.125, 0.125, 0.1299], ["Si", 0.375, 0.375, 0.1299], ["Si", 0.125, 0.625, 0.1299], ["Si", 0.375, 0.875, 0.1299], ["Si", 0.625, 0.125, 0.1299], ["Si", 0.875, 0.375, 0.1299], ["Si", 0.625, 0.625, 0.1299], ["Si", 0.875, 0.875, 0.1299], ["Si", 0.006, 0.9988, 0.0873], ["Si", 0.2544, 0.2496, 0.0832], ["Si", 0.0033, 0.5042, 0.086], ["Si", 0.2473, 0.7458, 0.0843], ["Si", 0.4979, 0.9979, 0.0867], ["Si", 0.7483, 0.2533, 0.0884], ["Si", 0.5021, 0.4946, 0.0838], ["Si", 0.7477, 0.7473, 0.0881], ["Si", 0.129, 0.3831, 0.0411], ["Si", 0.3813, 0.1181, 0.0384], ["Si", 0.1222, 0.8758, 0.0397], ["Si", 0.3751, 0.6187, 0.0401], ["Si", 0.6306, 0.3669, 0.0391], ["Si", 0.8794, 0.1306, 0.0491], ["Si", 0.6175, 0.8632, 0.0453], ["Si", 0.8741, 0.6317, 0.0437], ["Si", 0.9818, 0.2683, 0.0041], ["Si", 0.2779, 0.9661, 0.9965], ["Si", 0.9518, 0.7943, 0.0001], ["Si", 0.2511, 0.5049, 0.9918], ["Si", 0.5487, 0.199, 0.9977], ["Si", 0.7485, 0.0009, 0.0136], ["Si", 0.4837, 0.7568, 0.9971], ["Si", 0.7829, 0.4799, 0.0014], ["O", 0.8428, 0.3408, 0.5824], ["O", 0.627, 0.1284, 0.4483], ["O", 0.9272, 0.8743, 0.6045], ["Ta", 0.9714, 0.8363, 0.6692], ["O", 0.8204, 0.9966, 0.8334], ["Ta", 0.2859, 0.9427, 0.7874], ["O", 0.4684, 0.8695, 0.6693], ["O", 0.9802, 0.7487, 0.9518], ["Ta", 0.4244, 0.3457, 0.9106], ["O", 0.1191, 0.9815, 0.7718], ["O", 0.6542, 0.093, 0.987], ["O", 0.7427, 0.5504, 0.9577], ["Ta", 0.6554, 0.6214, 0.9127], ["O", 0.0414, 0.2108, 0.962], ["Ta", 0.4256, 0.8835, 0.5146], ["O", 0.3653, 0.364, 0.4501], ["Ta", 0.2349, 0.4069, 0.8196], ["O", 0.248, 0.2154, 0.9025], ["Ta", 0.9208, 0.7183, 0.5723], ["O", 0.8905, 0.3532, 0.8735], ["Ta", 0.1608, 0.8779, 0.581], ["O", 0.3193, 0.8483, 0.5653], ["O", 0.9926, 0.6218, 0.8009], ["O", 0.5845, 0.0485, 0.8168], ["O", 0.1237, 0.6336, 0.4498], ["O", 0.8488, 0.9089, 0.986], ["O", 0.2482, 0.0185, 0.8461], ["Ta", 0.3595, 0.6952, 0.8292], ["O", 0.794, 0.2829, 0.479], ["O", 0.8068, 0.8394, 0.6837], ["O", 0.8407, 0.0007, 0.751], ["O", 0.5236, 0.6299, 0.8352], ["O", 0.3804, 0.0804, 0.7741], ["O", 0.0188, 0.7338, 0.7171], ["Ta", 0.6392, 0.9067, 0.6786], ["Ta", 0.6303, 0.6175, 0.5094], ["Ta", 0.1141, 0.7022, 0.9115], ["O", 0.1409, 0.8291, 0.6367], ["O", 0.4348, 0.0002, 0.4705], ["O", 0.2724, 0.6962, 0.8818], ["Ta", 0.8688, 0.4728, 0.618], ["O", 0.7859, 0.5731, 0.8733], ["O", 0.5684, 0.2639, 0.7602], ["O", 0.0727, 0.389, 0.8328], ["O", 0.0474, 0.2217, 0.7193], ["O", 0.2218, 0.9995, 0.9499], ["Ta", 0.1711, 0.0616, 0.8953], ["Ta", 0.5803, 0.632, 0.6228], ["O", 0.6201, 0.9716, 0.7339], ["Ta", 0.8756, 0.3887, 0.5184], ["O", 0.1442, 0.0434, 0.5631], ["Ta", 0.8526, 0.1895, 0.8524], ["O", 0.171, 0.5959, 0.9591], ["O", 0.5326, 0.4754, 0.9073], ["Ta", 0.9732, 0.3726, 0.7222], ["Ta", 0.4846, 0.1885, 0.8039], ["O", 0.5393, 0.965, 0.5482], ["O", 0.0146, 0.1213, 0.8812], ["Ta", 0.1257, 0.6537, 0.7551], ["O", 0.8994, 0.4003, 0.7787], ["O", 0.2879, 0.7999, 0.4792], ["Ta", 0.4119, 0.7402, 0.7065], ["O", 0.0394, 0.0192, 0.4716], ["O", 0.3115, 0.4079, 0.9575], ["O", 0.4062, 0.8574, 0.8241], ["O", 0.3805, 0.861, 0.9845], ["Ta", 0.9944, 0.0749, 0.7503], ["O", 0.0716, 0.7685, 0.5459], ["O", 0.8712, 0.8687, 0.4454], ["O", 0.7792, 0.1236, 0.899], ["O", 0.5354, 0.6904, 0.9547], ["O", 0.7956, 0.3339, 0.7147], ["O", 0.4338, 0.6813, 0.7669], ["O", 0.9485, 0.4876, 0.4759], ["O", 0.5268, 0.5173, 0.4776], ["O", 0.4752, 0.2584, 0.8603], ["Pr", 0.735, 0.9767, 0.5737], ["O", 0.7272, 0.2652, 0.8167], ["O", 0.7319, 0.6751, 0.465], ["O", 0.9172, 0.6538, 0.63], ["O", 0.2634, 0.5606, 0.7971], ["O", 0.773, 0.7485, 0.546], ["O", 0.7415, 0.5307, 0.7997], ["O", 0.5023, 0.2425, 0.9506], ["O", 0.5955, 0.4913, 0.7448], ["O", 0.8882, 0.3797, 0.9859], ["O", 0.543, 0.6143, 0.5665], ["O", 0.6779, 0.0302, 0.6417], ["O", 0.7054, 0.5116, 0.634], ["O", 0.3348, 0.8779, 0.7347], ["Ta", 0.7078, 0.9555, 0.7884], ["Ta", 0.6063, 0.643, 0.7761], ["O", 0.7007, 0.7847, 0.7935], ["O", 0.4402, 0.6264, 0.6564], ["O", 0.0818, 0.867, 0.8921], ["O", 0.1947, 0.1997, 0.4796], ["O", 0.9691, 0.4215, 0.6634], ["Ta", 0.0543, 0.1262, 0.5187], ["Pr", 0.0861, 0.3618, 0.9142], ["Pr", 0.8609, 0.9231, 0.9034], ["O", 0.9008, 0.0799, 0.5383], ["O", 0.0109, 0.9854, 0.6916], ["O", 0.2069, 0.7687, 0.7953], ["O", 0.9594, 0.1658, 0.7986], ["O", 0.0991, 0.4798, 0.7405], ["O", 0.0216, 0.2955, 0.5282], ["Ta", 0.9045, 0.5082, 0.8343], ["O", 0.7064, 0.7811, 0.9037], ["O", 0.0281, 0.5814, 0.8833], ["O", 0.7308, 0.4876, 0.5284], ["O", 0.2937, 0.4346, 0.8736], ["Ta", 0.7123, 0.3726, 0.7658], ["O", 0.9403, 0.5392, 0.5637], ["O", 0.5313, 0.7632, 0.4985], ["O", 0.3276, 0.2887, 0.7944], ["O", 0.5957, 0.7219, 0.7174], ["O", 0.2527, 0.6607, 0.7142], ["O", 0.6528, 0.7822, 0.6248]]}, "definitions": "The barrier for holes is the channel's valence edge less the insulator's, and that for electrons is the insulator's conduction edge less the channel's. By our own rule, the glass's valence edge passes over one filled level for every 20 anions, which in oxides usually puts it 0.2 to 0.7 eV under the highest, and with nitrogen can put it further. Its conduction edge passes over up to as many empty levels that are spread over fewer than ten atoms.", "run_times": ["r²SCAN and HSE06 on the channel's crystal in our DFT code (8 atoms): 26 s on 16 vCPUs (Intel Xeon).", "melt, quench and vibrations of the glass with PET-MAD, 6 runs (102 atoms): 1,433 to 1,548 s each on 4 vCPUs (AMD EPYC).", "r²SCAN relaxation of the glass in our DFT code, 6 runs (102 atoms): 159 to 474 s each on 16 vCPUs (AMD EPYC, Intel Xeon).", "levels of the glass in our DFT code, once with HSE06 and twice with dielectric-dependent PBE0, 6 runs (102 atoms): 271 to 498 s each on 16 vCPUs (AMD EPYC).", "melt and quench of the insulator on the channel with PET-MAD, 10 runs (206 atoms): 801 to 2,686 s each on 16 vCPUs (AMD EPYC, Intel Xeon).", "r²SCAN relaxation of the stack in our DFT code, 10 runs (206 atoms): 168 to 397 s each on 16 vCPUs (Intel Xeon)."]}